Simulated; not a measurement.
{"formula": "Nb4Cr3Ru", "space_group": "Pmmm", "property": "Bader charges", "method": {"name": "r²SCAN, with Bader's analysis of the density", "program": "our DFT code", "known_error": "In our tests on over 100 crystals, our DFT code's and VASP's mean charges of an element differed by 0.01 e in the median, and by about 0.3 e at most, in perchlorates, where our DFT code's match a calculation with all the electrons."}, "notes": ["Sites are numbered by element in the order of the structure's list, and are given only where an element's atoms differ by 0.05 e or more.", "A Bader charge is not an oxidation state: in a salt it's usually smaller, and in an alloy it also counts how the atoms share the space.", "Our own script averages the atoms' charges, and gives any maximum of the density on a bond between two like atoms of a non-metal or metalloid to those atoms.", "Electrons between the atoms, as in an electride, count as an atom's unless the density has a maximum there.", "The remaining notes are on the crystal's structure and ground state.", "r²SCAN puts the magnetic metals Cr, Fe and Co too low in energy beside many of their compounds, so one that has been made can seem unstable, most of all where that element is among its competing phases.", "r²SCAN can give a metal moments that are too large, or that the real one lacks, and can choose the wrong order."], "structure": {"cell": {"a": 3.11, "b": 4.438, "c": 8.747}, "sites": [["Nb", "1a", 0, 0, 0], ["Nb", "1c", 0, 0, 0.5], ["Nb", "2r", 0, 0.5, 0.244], ["Cr", "1f", 0.5, 0.5, 0], ["Cr", "2s", 0.5, 0, 0.2503], ["Ru", "1h", 0.5, 0.5, 0.5]], "relaxed_in": "r²SCAN", "starting_structure": "a guess, made by putting other elements into a known structure and scaling its cell"}, "values": {"mean_charges_e": {"Nb": 0.57, "Cr": -0.29, "Ru": -1.4}, "charges_of_unlike_sites_e": {"Nb1": 0.41, "Nb2": 0.76, "Nb3": 0.55, "Cr1": -0.37, "Cr2": -0.25}, "mean_basin_volumes_Å3": {"Nb": 15.1, "Cr": 13.8, "Ru": 19.1}}, "ground_state": {"method": "r²SCAN", "program": "our DFT code", "energy_above_hull_meV_per_atom": 126, "magnetic_order": "ferromagnetic"}, "run_times": {"this_property": ["Our DFT code, r²SCAN single point with Bader charges (8 atoms, 704 k-points, spin-polarised): 37 s on 16 vCPUs (AMD EPYC)."]}}